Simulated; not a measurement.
{"property": "how strain changes a hop's barrier", "host": "wurtzite GaN", "formula": "GaN", "defect": "an interstitial Li", "symbol": "Li_i", "method": "Plane-wave PAW DFT, in a supercell of 156 sites with one k-point away from Γ, Gaussian smearing of 0.01 eV and no symmetry, at 0 K and without vibrations, dispersion or spin–orbit coupling. The starts are the lowest form and the highest saddle of the lowest path for long-range travel that a search with elastic bands had found in r²SCAN, without strain and with an older build. r²SCAN relaxed the atoms to 0.005 eV/Å without strain, and to 0.01 at each strain of the series. The saddle, to twice those forces, came from a minimum-mode search that tested its curvature and order once but not its ends, and was mostly followed by relaxations across that mode and our own Newton steps along it. HSE06 and PBEsol each moved the atoms again, without strain. Each method has its own lattice and elastic constants, and its cutoff's middle is 570 eV in r²SCAN, 510 eV in HSE06 and 510 eV in PBEsol. Each relaxed cell was searched for lower electronic states. A strained one starts from the unstrained structure and magnetic order, so another form may come lower under strain. Dipoles come from the stress less the perfect supercell's, averaged over the defect's own symmetry. Charged formation energies have Kumagai and Oba's correction, with r²SCAN's static permittivity and its slope in the strain. Their dipoles take the band edge's own slope, in place of the program's estimated offset. A barrier is a plain difference of energies.", "known_error": "This kind missed its check against measurements. The main methods missed five measured migration volumes, all small, by 93% of their mean size on average. Only one was in a host with a gap, germanium, where r²SCAN has the right sign but over twice the size. No saddle's anisotropy was checked. A migration volume can depend on the supercell's size, mostly in oxides and Ge. In r²SCAN a larger supercell changed 13 of 77 migration volumes by over 10% and 0.5 Å³, with a median of 19% among those. Ten of them were among the 32 in oxides, and two among the five in Ge.", "definitions": "Strain and stress are positive in tension. The conventional cell's a lies along x and its b in the plane of x and y, and tensors are listed as xx, yy, zz, yz, xz and xy. The elastic dipole is minus the formation energy's slope in the strain, with the atoms' chemical potentials fixed. The relaxation volume is that energy's slope in the pressure, where 1 Å³ is 6.24 meV/GPa. It's the crystal's change of volume at a fixed number of sites. An atom's listed neighbours are only its nearest, and may leave out bonds that are over about a tenth longer. A charged defect's values depend on where its electrons go, and have the Fermi level tied to the valence band's top unless they name the conduction band. Where a strain splits either edge, dipoles and slopes take its mean. The barrier is the saddle's energy over the lowest form's, which needn't lie beside it, and leaves out the defect's formation. The migration dipole is the saddle's less the mean over the lowest form's orientations, and a positive migration volume means that pressure raises the barrier. Under biaxial strain the crystal is a film on the named plane with a free face, and under uniaxial stress a bar along the named direction with free sides, both by linear elasticity.", "notes": ["This charge needn't be the stable one at a given Fermi level.", "The series changes the barrier by more than the margin at which the search met another path's top. No such rival was strained, so at the larger strains this needn't be the barrier to travel.", "Without strain, one such path runs only along one line, or any equivalent one, and the search found none as low that spreads further."], "host_crystal": {"space_group": "P6_3mc", "a_b_c_Å": {"r²SCAN": [3.184, 3.184, 5.184], "HSE06": [3.185, 3.185, 5.178], "PBEsol": [3.183, 3.183, 5.185]}, "volume_per_atom_Å3": {"r²SCAN": 11.38, "HSE06": 11.37, "PBEsol": 11.37}, "bulk_modulus_GPa": {"r²SCAN": 196, "HSE06": 199, "PBEsol": 189}, "elastic_constants_in_r²SCAN_GPa": {"C11": 362, "C12": 133, "C13": 94, "C33": 400, "C44": 98, "C66": 115}, "band_gap_eV": {"r²SCAN": 2.37, "HSE06": 3.22, "PBEsol": 1.89}, "gap_under_pressure_meV_per_GPa": {"r²SCAN": 35.7, "HSE06": 38.6, "PBEsol": 34.9}}, "lowest_form": {"charge": 1, "net_spin_μB": 0, "structure_in_r²SCAN": {"point_group_within_0.1_Å": "3m", "in_words": "One Li lies between the sites, with 3 N at 1.95 Å and 6 Ga at 2.32 to 2.40 Å.", "nearest_atoms_Å": ["Li 0.00 0.00 0.00", "N -1.56 -0.90 0.73", "N 0.00 1.80 0.73", "N 1.56 -0.90 0.73", "Ga -1.68 -0.97 -1.28", "Ga 1.68 -0.96 -1.28", "Ga 0.00 1.94 -1.28", "Ga 0.00 -1.91 1.44", "Ga -1.66 0.96 1.44", "Ga 1.66 0.96 1.44"]}, "Bader_charges_and_volumes_in_r²SCAN": "Li +0.85 e and 2.5 Å³; the perfect host's Ga +1.67 e and 9.2 Å³; the perfect host's N -1.67 e and 13.6 Å³", "elastic_dipole_eV": {"r²SCAN": [7.6, 7.6, 4.2, 0.0, 0.0, 0.0], "HSE06": [7.1, 7.1, 3.9, 0.0, 0.0, 0.0], "PBEsol": [7.5, 7.5, 4.0, 0.0, 0.0, 0.0]}, "relaxation_volume_Å3": {"r²SCAN": 5.3, "HSE06": 4.9, "PBEsol": 5.4}, "relaxation_volume_with_the_Fermi_level_at_the_conduction_band_Å3": {"r²SCAN": 11.0, "HSE06": 11.1, "PBEsol": 11.0}}, "saddle": {"charge": 1, "net_spin_μB": 0, "structure_in_r²SCAN": {"point_group_within_0.1_Å": "3m", "in_words": "One Li lies between the sites, with 3 N at 1.87 Å and 3 Ga at 2.08 Å.", "nearest_atoms_Å": ["Li 0.00 0.00 0.00", "N -1.57 -0.90 -0.48", "N 1.56 -0.90 -0.48", "N 0.00 1.81 -0.48", "Ga 0.00 -2.08 0.15", "Ga -1.80 1.04 0.15", "Ga 1.80 1.04 0.15"]}, "Bader_charges_and_volumes_in_r²SCAN": "Li +0.84 e and 2.4 Å³", "elastic_dipole_eV": {"r²SCAN": [11.7, 11.7, 1.9, 0.0, 0.0, 0.0], "HSE06": [11.1, 11.1, 1.6, 0.0, 0.0, 0.0], "PBEsol": [11.4, 11.4, 1.8, 0.0, 0.0, 0.0]}, "relaxation_volume_Å3": {"r²SCAN": 6.9, "HSE06": 6.4, "PBEsol": 7.0}, "relaxation_volume_with_the_Fermi_level_at_the_conduction_band_Å3": {"r²SCAN": 12.6, "HSE06": 12.6, "PBEsol": 12.6}}, "hop": {"largest_moves_between_its_ends": "Li by (0.0, 0.0, 2.6) Å", "barrier_eV": {"r²SCAN": 1.16, "HSE06": 1.17, "PBEsol": 1.12}, "migration_dipole_eV": {"r²SCAN": [4.0, 4.0, -2.3, 0.0, 0.0, 0.0], "HSE06": [4.0, 4.0, -2.4, 0.0, 0.0, 0.0], "PBEsol": [3.9, 3.9, -2.2, 0.0, 0.0, 0.0]}, "migration_volume_Å3": {"r²SCAN": 1.5, "HSE06": 1.5, "PBEsol": 1.6}, "slopes_of_the_barrier": {"meV_per_%_of_biaxial_strain": {"(0 0 1)": {"r²SCAN": -91, "HSE06": -91, "PBEsol": -88}}, "meV_per_%_of_strain_under_uniaxial_stress": {"[1 0 0]": {"r²SCAN": -31, "HSE06": -31, "PBEsol": -30}}}, "classical_rates_with_an_assumed_prefactor_of_1e13_per_s": {"at_400_°C": {"log10_of_hops_per_s": {"r²SCAN": 4.3, "HSE06": 4.3, "PBEsol": 4.6}, "factor_at_1_GPa_of_pressure": {"r²SCAN": 0.85, "HSE06": 0.85, "PBEsol": 0.84}, "range_of_the_methods_in_decades": 0.3}, "at_1000_°C": {"log10_of_hops_per_s": {"r²SCAN": 8.4, "HSE06": 8.4, "PBEsol": 8.6}, "factor_at_1_GPa_of_pressure": {"r²SCAN": 0.92, "HSE06": 0.92, "PBEsol": 0.91}, "range_of_the_methods_in_decades": 0.2}}}, "agreement_of_the_methods": "Each of the defect's volumes and slopes has 3 methods. Of the 7 that aren't close to zero, they agree on every sign, and their range is a median 5% of the largest size.", "series_in_r²SCAN": {"hydrostatic_pressure": {"volume_change_%": [-1.5, 0.0, 1.5], "pressure_GPa": [3.05, 0.0, -2.84], "lowest_form": {"mean_distance_from_Li_to_its_3_nearest_N_Å": [1.939, 1.945, 1.951]}, "saddle": {"mean_distance_from_Li_to_its_3_nearest_N_Å": [1.858, 1.871, 1.885]}, "barrier_eV": [1.191, 1.162, 1.134]}, "biaxial_strain_on_(0 0 1)": {"strain_%": [-2.0, -1.0, 0.0, 1.0, 2.0], "stress_GPa": [-9.67, -4.67, 0.0, 4.32, 8.31], "volume_change_per_unit_strain": 1.53, "lowest_form": {"mean_distance_from_Li_to_its_3_nearest_N_Å": [1.911, 1.929, 1.945, 1.963, 1.98]}, "saddle": {"mean_distance_from_Li_to_its_3_nearest_N_Å": [1.838, 1.855, 1.871, 1.887, 1.904]}, "barrier_eV": [1.351, 1.255, 1.162, 1.072, 0.986]}, "uniaxial_stress_along_[1 0 0]": {"strain_%": [-1.0, 0.0, 1.0], "stress_GPa": [-3.1, 0.0, 2.98], "volume_change_per_unit_strain": 0.52, "lowest_form": {"mean_distance_from_Li_to_its_3_nearest_N_Å": [1.94, 1.945, 1.951]}, "saddle": {"mean_distance_from_Li_to_its_3_nearest_N_Å": [1.866, 1.871, 1.876]}, "barrier_eV": [1.193, 1.162, 1.132]}}, "run_times": ["r²SCAN relaxation and search for lower states of the perfect supercell, in the DFT code (156 atoms): 181 s on 8 vCPUs (AMD EPYC).", "r²SCAN relaxation and search for lower states, in the DFT code (157 atoms): 127 s on 8 vCPUs (AMD EPYC).", "r²SCAN relaxations and searches for lower states under strain of the perfect supercell, in the DFT code, 3 runs (156 atoms): 207 to 513 s each on 8 vCPUs (AMD EPYC).", "r²SCAN relaxations and searches for lower states under strain, in the DFT code (157 atoms): 1,281 s on 8 vCPUs (Intel Xeon).", "r²SCAN saddle search and search for lower states, in the DFT code (157 atoms): 567 s on 8 vCPUs (AMD EPYC).", "r²SCAN saddle searches and searches for lower states under strain, in the DFT code (157 atoms): 922 s on 8 vCPUs (AMD EPYC).", "HSE06 relaxation and search for lower states of the perfect supercell, in the DFT code (156 atoms): 30 s on one H200.", "HSE06 relaxation and search for lower states, in the DFT code (157 atoms): 32 s on one H200.", "HSE06 saddle search and search for lower states, in the DFT code (157 atoms): 31 s on one H200.", "PBEsol relaxation and search for lower states of the perfect supercell, in the DFT code (156 atoms): 77 s on 8 vCPUs (AMD EPYC).", "PBEsol relaxation and search for lower states, in the DFT code (157 atoms): 76 s on 8 vCPUs (AMD EPYC).", "PBEsol saddle search and search for lower states, in the DFT code (157 atoms): 91 s on 8 vCPUs (AMD EPYC)."]}